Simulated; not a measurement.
{"formula": "BaCu2SnSe4", "space_group": "Ama2", "property": "Seebeck coefficient against doping and temperature", "of": {"carriers": "holes"}, "method": {"name": "Boltzmann equation at a constant relaxation time, on HSE06's bands with spin–orbit coupling, as our own script fitted them to its levels and r²SCAN's", "program": "The DFT code and BoltzTraP2 26.3.1", "known_error": "In our tests on 16 doped crystals with gaps under 1 eV in r²SCAN, it missed 66 measured coefficients by 20 μV/K in the median, and nine in ten by under 70."}, "notes": ["BoltzTraP2 interpolated the bands from 189 k-points that symmetry leaves distinct, and misses further points near the edges by about 3 meV.", "Each mass is that of one parabolic band with as many holes and the same conductivity or Seebeck coefficient.", "The values without an axis are for grains of all orientations side by side.", "While one sign of carrier conducts, the coefficient depends on how the relaxation time changes with energy, and not on its length. The second set of values has scattering in proportion to the density of states, which in doped crystals missed measurements by more, nearly always falling short, and sometimes had the wrong sign.", "Doping only moves the Fermi level in the static crystal's bands, which is crude at 10²¹ per cm³. Phonon drag and polarons are left out, and whether the crystal can be so doped or so heated isn't calculated.", "The remaining notes are on the crystal's structure and ground state.", "r²SCAN+rVV10 puts Cu's and Ag's filled d levels too high, so such a compound's gap is typically 0.6 to 1.1 eV too narrow, and can close."], "caution": "Some of these results are doubtful; see the notes after them.", "structure": {"cell": {"a": 11.031, "b": 11.232, "c": 6.745}, "sites": [["Ba", "4a", 0, 0, 0], ["Cu", "8c", 0.1297, 0.2201, 0.404], ["Sn", "4b", 0.25, 0.3514, 0.9044], ["Se", "4b", 0.25, 0.062, 0.253], ["Se", "4b", 0.25, 0.3901, 0.2763], ["Se", "8c", 0.0693, 0.2443, 0.7461]], "relaxed_in": "r²SCAN+rVV10", "starting_structure": "a measured one from the Crystallography Open Database"}, "values": {"net_doping_per_cm3": [1e+18, 1e+19, 1e+20, 1e+21], "seebeck_coefficient_microvolt_per_K": {"300 K": [539, 344, 159, 63], "600 K": [651, 454, 263, 118], "900 K": [722, 525, 330, 158]}, "seebeck_coefficient_with_scattering_by_density_of_states_microvolt_per_K": {"300 K": [451, 265, 101, -15], "600 K": [556, 358, 167, 15], "900 K": [619, 423, 228, 60]}, "seebeck_coefficient_by_axis_microvolt_per_K": {"a": {"300 K": [577, 382, 198, 73], "600 K": [692, 494, 300, 128], "900 K": [745, 547, 351, 164]}, "b": {"300 K": [519, 322, 130, 28], "600 K": [606, 408, 216, 81], "900 K": [679, 481, 287, 129]}, "c": {"300 K": [550, 355, 174, 75], "600 K": [670, 473, 282, 132], "900 K": [739, 542, 346, 170]}}, "conductivity_over_relaxation_time_1e18_per_ohm_m_s": {"300 K": [0.031, 0.31, 3.3, 20], "600 K": [0.026, 0.26, 2.5, 18], "900 K": [0.019, 0.19, 1.9, 15]}, "conductivity_over_relaxation_time_by_axis_1e18_per_ohm_m_s": {"a": {"300 K": [0.019, 0.2, 2.3, 25], "600 K": [0.022, 0.22, 2.3, 20], "900 K": [0.02, 0.2, 1.9, 17]}, "b": {"300 K": [0.048, 0.48, 4.6, 14], "600 K": [0.03, 0.3, 2.7, 13], "900 K": [0.018, 0.18, 1.7, 11]}, "c": {"300 K": [0.027, 0.27, 3.0, 22], "600 K": [0.025, 0.25, 2.5, 20], "900 K": [0.021, 0.2, 2.0, 17]}}, "undoped_seebeck_coefficient_microvolt_per_K": {"900 K": -393}, "undoped_seebeck_coefficient_with_scattering_by_density_of_states_microvolt_per_K": {"900 K": -771}, "undoped_seebeck_coefficient_by_axis_microvolt_per_K": {"a": {"900 K": -419}, "b": {"900 K": -54}, "c": {"900 K": -524}}, "undoped_conductivity_over_relaxation_time_1e18_per_ohm_m_s": {"900 K": 0.00056}, "undoped_conductivity_over_relaxation_time_by_axis_1e18_per_ohm_m_s": {"a": {"900 K": 0.00058}, "b": {"900 K": 0.00034}, "c": {"900 K": 0.00075}}, "undoped_carriers_of_each_sign_per_cm3": {"900 K": 8200000000000000.0}, "fermi_level_below_the_valence_band_top_eV": {"300 K": [-0.09, -0.02, 0.06, 0.19], "600 K": [-0.25, -0.13, 0.0, 0.16], "900 K": [-0.45, -0.27, -0.09, 0.12]}, "conductivity_mass_in_electron_masses": {"300 K": [0.9, 0.9, 0.85, 1.4], "600 K": [1.1, 1.1, 1.1, 1.6], "900 K": [1.4, 1.5, 1.5, 1.9]}, "seebeck_mass_in_electron_masses": {"300 K": [1.4, 1.4, 1.4, 2.2], "600 K": [1.7, 1.7, 1.8, 2.2], "900 K": [2.0, 2.0, 2.0, 2.2]}, "highest_power_factor_over_relaxation_time_1e10_W_per_m_K2_s": {"300 K": 8.5, "600 K": 25, "900 K": 38}, "doping_at_that_power_factor_per_cm3": {"300 K": 6e+20, "600 K": 7e+20, "900 K": 1e+21}, "seebeck_coefficient_at_that_power_factor_microvolt_per_K": {"300 K": 77, "600 K": 133, "900 K": 160}, "with_a_coefficient_of_at_least_100_microvolt_per_K": {"highest_power_factor_over_relaxation_time_1e10_W_per_m_K2_s": {"300 K": 8.5}, "doping_at_that_power_factor_per_cm3": {"300 K": 1e+20}, "seebeck_coefficient_at_that_power_factor_microvolt_per_K": {"300 K": 135}}, "gap_of_these_bands_eV": 1.5}, "ground_state": {"method": "r²SCAN+rVV10", "program": "dft", "energy_above_hull_meV_per_atom": 4, "magnetic_order": "none"}, "notes_on_the_results": {"notes": ["The bands are r²SCAN's, corrected by a fit to HSE06's own levels at 61 k-points. Near the edges the fit misses a point that is left out of it by about 19 meV, on average.", "The bands have a gap of 1.50 eV, against a gap of 0.80 eV in r²SCAN with spin–orbit coupling.", "Within 0.3 eV of their top, the valence bands have maxima at Γ (one valley), at a point near k = (0.06, 0, 0) (2 valleys, in one spin–orbit branch, 0.05 eV lower), at the zone-boundary point k = (0, 1, 0) (one valley, 0.12 eV lower), at the zone-boundary point k = (0.5, 0, 0) (one valley, in one spin–orbit branch, 0.17 eV lower) and further off at other points. Here k is in the reciprocal axes of the conventional cell. Near the valence band's top the fit misses one of HSE06's own levels by 92 meV, so a valley there may be only the fit's, and the holes' masses and coefficients may be well off. Valleys with a barrier of under 15 meV between them count as one. Where the coupling parts the spins, a valley that is named for a point may lie beside it.", "The undoped values hang on the gap, and the coefficient above all on the assumption that electrons and holes have the same relaxation time. At 900 K they hold only for a perfect crystal, since a real one's defects can outnumber so few carriers. At 900 K the coefficient can be tens of μV/K off, since the sums count no state over 18 kT from the Fermi level. At 300 and 600 K the gap is too wide for the sums to give them.", "The highest power factor is sought among the dopings of 10¹⁷ to 10²¹ per cm³ that give the coefficient the carriers' own sign, and leave the Fermi level within 0.5 eV of the gap. At 300 K its coefficient is under 100 μV/K in size, so the carriers' own conduction of heat would leave a poor thermoelectric."]}, "run_times": {"this_property": ["r²SCAN single point, 2 runs (16 atoms): 36 s (24 k-points) and 51 s (108 k-points) on 4 vCPUs (AMD EPYC).", "r²SCAN single point with band energies (16 atoms, 75 k-points, bands at 71 k-points): 38 s on 16 vCPUs (AMD EPYC).", "r²SCAN single point with band energies (16 atoms, 75 k-points, bands at 8 k-points): 49 s on 4 vCPUs (AMD EPYC).", "r²SCAN+SOC single point with band energies, 10 runs (16 atoms, 48 k-points): from 21 s (bands at 4 k-points) to 2.1 min (bands at 26 k-points) on 16 vCPUs, summing to 12 min.", "Gaussian-process model of a hybrid's correction to the bands, 5 runs: 1 to 3 s each on 4 vCPUs (AMD EPYC), summing to 10 s.", "HSE06+SOC single point with band energies, 9 runs (16 atoms, 16 k-points, bands at 6 k-points, light settings): 2.5 to 4.0 min each on 32 vCPUs (AMD EPYC), summing to 27 min.", "BoltzTraP2, band interpolation and Boltzmann transport (16 atoms, 18 bands, 189 irreducible k-points): 10 s on 4 vCPUs (Intel Xeon).", "BoltzTraP2, band interpolation and search for valleys (16 atoms, 18 bands, 189 irreducible k-points): 6 s on 4 vCPUs (AMD EPYC).", "Together these used 18 vCPU-hours."]}}